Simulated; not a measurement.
{"formula": "SrBSe3", "space_group": "P2_1/c", "property": "refractive index and optical absorption", "method": {"name": "r²SCAN+rVV10 by independent particles, moved to HSE06's gap, without excitons, local fields, phonons or spin–orbit coupling", "program": "dft", "known_error": "In our tests on 54 crystals with direct gaps over 1.2 eV, it missed the refractive index measured below the gap by 3% on average, while Abbe numbers were about a quarter too high, and absorption near the edge was often only half the measured."}, "notes": ["Local fields, which are strong in a molecule or a molecular ion, would lower the index most along its bonds, and can halve the birefringence.", "The onsets share the error of HSE06's gap. In our tests on 150 semiconductors to which it gave 1 to 4 eV, HSE06 missed the measured gap by 0.3 eV on average, and was up to about 1 eV too narrow in ionic ones.", "Coordinates of k are in the reciprocal axes of the conventional cell.", "The remaining notes are on the crystal's structure and ground state.", "The gap in r²SCAN+rVV10 is typically 20 to 30% too narrow, by our tests."], "caution": "Some of these results are doubtful; see the notes after them.", "structure": {"cell": {"a": 7.917, "b": 7.022, "c": 11.69, "beta": 129.23}, "sites": [["Sr", "4e", 0.2258, 0.2137, 0.1373], ["B", "4e", 0.3125, 0.7265, 0.4998], ["Se", "4e", 0.1405, 0.5207, 0.3669], ["Se", "4e", 0.2595, 0.6726, 0.1298], ["Se", "4e", 0.4307, 0.1631, 0.4762]], "relaxed_in": "r²SCAN+rVV10", "starting_structure": "a calculated one from the Alexandria database"}, "values": {"refractive_index_at_long_wavelengths": 2.56, "electronic_permittivity": 6.63, "refractive_index_at_589_nm": 3.19, "refractive_index_at_589_nm_by_polarisation": {"perpendicular to the ab plane": 2.49, "along a": 2.73, "along b": 4.36}, "birefringence_at_long_wavelengths": 0.634, "birefringence_at_589_nm": 1.878, "abbe_number": null, "onset_of_direct_absorption_at_1_per_μm_eV": 2.0, "onset_above_band_gap_eV": 0.03, "onset_of_direct_absorption_at_10_per_μm_eV": 2.24, "direct_absorption_at_589_nm_per_μm": 4.6, "efficiency_of_an_ideal_solar_cell_0.5_μm_thick_by_direct_absorption_percent": 22.4}, "ground_state": {"method": "r²SCAN+rVV10", "program": "dft", "energy_above_hull_meV_per_atom": 80, "magnetic_order": "none"}, "notes_on_the_results": {"notes": ["Every transition is moved up by 0.52 eV, which makes the least direct gap 1.98 eV, as in HSE06. That is also its band gap, to within 0.02 eV.", "The transition across r²SCAN+rVV10's least direct gap, at the zone-boundary point k = (0.5, 0, 0), is weak: its Kane energy 2|p|²/m is 0.45 eV, as a mean over polarisations. The first transition at that point whose mean Kane energy is 1 eV or more lies 0.13 eV higher.", "Some polarisation reaches 1 per μm at 1.98 eV, and at 2.35 eV all of them do, a spread of 0.37 eV. The first polarisation lies at 24° from c and the last at 55° from c, 79° apart.", "Up to 9 eV, the mean ε₂, smoothed by 0.1 eV, has peaks of 5.4 at 2.7 eV, 4.4 at 3.9 eV and 7.0 at 7.1 eV.", "Light of 589 nm lies above the direct gap, so the index there is the real part of a complex one, which we haven't tested and which can change fast with the wavelength. The mean index rises by 0.1515 from 656 to 486 nm, for an Abbe number of 14.5, which doesn't count, since the crystal absorbs at or near those wavelengths.", "The mean indices, the absorption, its onsets and the efficiency are from n and k averaged over the three principal polarisations, whose permittivities are the eigenvalues of the complex tensor. The electronic permittivity is the mean of those eigenvalues in the static limit, and so needn't be the mean index squared. At 589 nm the three polarisations have indices of 2.50, 2.72 and 4.36, and coefficients 4πk/λ of 0.43, 2.6 and 11 per μm. The onsets that are given for single polarisations are for linear ones, which needn't be these. Where the polarisations differ much, a real film or powder can be far from their mean, depending on its grains' size and orientation.", "Sunlight (AM1.5G) offers 15.3 mA/cm² above the band gap of 1.97 eV, of which a film 500 nm thick on a mirror, with no reflection at its front, absorbs 14.6. With only the radiative loss of a perfect absorber with that gap, a film's efficiency would be 22.4%."]}, "run_times": {"this_property": ["HSE06 single point with band energies (20 atoms, 36 k-points, bands at 8 k-points): 42 s on 32 vCPUs (Intel Xeon).", "r²SCAN+rVV10 single point with independent-particle optics (20 atoms, 36 k-points, 18-point k-mesh for the optics, 234 bands, k·p interpolation between the k-points): 32 s on 16 vCPUs (AMD EPYC).", "r²SCAN+rVV10 single point with independent-particle optics (20 atoms, 36 k-points, 1 k-point for the optics, 50 empty bands): 28 s on 16 vCPUs (AMD EPYC).", "Together these used 38 vCPU-minutes."]}}